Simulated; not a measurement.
{"formula": "La6Sb3Te2Se", "space_group": "C2/m", "property": "Bader charges", "method": {"name": "r²SCAN+rVV10, with Bader's analysis of the density", "program": "our DFT code", "known_error": "In our tests on over 100 crystals, our DFT code's and VASP's mean charges of an element differed by 0.01 e in the median, and by about 0.3 e at most, in perchlorates, where our DFT code's match a calculation with all the electrons."}, "notes": ["A Bader charge is not an oxidation state: in a salt it's usually smaller, and in an alloy it also counts how the atoms share the space.", "Our own script averages the atoms' charges, and gives any maximum of the density on a bond between two like atoms of a non-metal or metalloid to those atoms.", "Electrons between the atoms, as in an electride, count as an atom's unless the density has a maximum there.", "The values leave out spin–orbit coupling."], "structure": {"cell": {"a": 19.81, "b": 4.561, "c": 9.09, "beta": 102.96}, "sites": [["La", "4i", 0.1629, 0, 0.5766], ["La", "4i", 0.1646, 0, 0.0882], ["La", "4i", 0.4972, 0, 0.7422], ["Sb", "2a", 0, 0, 0], ["Sb", "4i", 0.3311, 0, 0.665], ["Te", "4i", 0.3341, 0, 0.1668], ["Se", "2c", 0, 0, 0.5]], "relaxed_in": "r²SCAN+rVV10", "starting_structure": "a calculated one from the Alexandria database"}, "values": {"mean_charges_e": {"La": 1.56, "Sb": -1.7, "Te": -1.4, "Se": -1.48}, "mean_basin_volumes_Å3": {"La": 24.5, "Sb": 43.7, "Te": 42.9, "Se": 36.5}}, "ground_state": {"method": "r²SCAN+rVV10", "program": "our DFT code", "energy_above_hull_meV_per_atom": 14, "magnetic_order": "none"}, "run_times": {"this_property": ["Our DFT code, r²SCAN+rVV10 single point with Bader charges (12 atoms, 240 k-points): 27 s on 16 vCPUs (AMD EPYC)."]}}